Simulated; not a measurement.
{"formula": "PdAlCrO6", "space_group": "P4_2nm", "property": "Bader charges", "method": {"name": "r²SCAN, with Bader's analysis of the density", "program": "our DFT code", "known_error": "In our tests on over 100 crystals, our DFT code's and VASP's mean charges of an element differed by 0.01 e in the median, and by about 0.3 e at most, in perchlorates, where our DFT code's match a calculation with all the electrons."}, "notes": ["A Bader charge is not an oxidation state: in a salt it's usually smaller, and in an alloy it also counts how the atoms share the space.", "Our own script averages the atoms' charges, and gives any maximum of the density on a bond between two like atoms of a non-metal or metalloid to those atoms.", "The remaining notes are on the crystal's structure and ground state.", "r²SCAN can choose the wrong magnetic order, or give one to a crystal that really has none."], "caution": "The crystal's structure or ground state is in some doubt; see the notes after the results.", "values": {"mean_charges_e": {"Pd": 1.61, "Al": 2.6, "Cr": 2.2, "O": -1.07}, "mean_basin_volumes_Å3": {"Pd": 10.5, "Al": 3.1, "Cr": 6.4, "O": 11.0}}, "structure": {"cell": {"a": 4.425, "c": 8.781}, "sites": [["Pd", "2a", 0, 0, 0], ["Al", "2a", 0, 0, 0.3319], ["Cr", "2a", 0, 0, 0.6645], ["O", "4c", 0.1863, 0.1863, 0.5001], ["O", "4c", 0.2014, 0.2014, 0.1737], ["O", "4c", 0.1974, 0.1974, 0.8233]], "relaxed_in": "r²SCAN", "starting_structure": "a calculated one from the Alexandria database"}, "ground_state": {"method": "r²SCAN", "program": "our DFT code", "energy_above_hull_meV_per_atom": 51, "magnetic_order": "antiferromagnetic"}, "notes_on_the_results": {"notes": ["The remaining notes are on the crystal's structure and ground state.", "Without a U, the gap in r²SCAN of a compound with moments on an open d shell can be several times too narrow."]}, "run_times": {"this_property": ["Our DFT code, r²SCAN single point with Bader charges (18 atoms, 512 k-points, spin-polarised): 65 s on 16 vCPUs (AMD EPYC)."]}}